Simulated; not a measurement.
{"formula": "La3BiO6", "space_group": "R-3", "property": "point defect", "of": {"defect": "O vacancy", "site": ["O", "18f", 0.028, 0.1879, 0.8713]}, "method": {"name": "r²SCAN supercell at one k-point, searched from several starting structures in PBEsol, corrected for its size, and set against HSE06's band edges", "program": "VASP 6.6.1, with our DFT code for the band edges and the permittivity, and pydefect 0.10.1 for the correction", "known_error": "Seven anion vacancies' levels were 0.6 eV from measured ones on average; formation energies were 0.5 eV off for Schottky and Frenkel pairs, nearly all in halides, and a like calculation of neutral oxygen vacancies was 0.8 eV off."}, "notes": ["Charges from +2 to −4 were calculated, in a supercell of 60 atoms whose images lie 10.3 Å apart. There, at one mean-value k-point, away from Γ, VASP relaxed 17 defect structures with PBEsol, and then, with r²SCAN, the best at each charge that the defect held. A relaxation stops, often at its first step in the second functional, once it is predicted to gain under 4 meV more in the first or 8 meV in the second, and that gain is counted. One that runs out of steps may have up to 50 meV left. The size correction (after Kumagai and Oba) uses a static permittivity taken as 25 to over 200 by axis. In our DFT code's perturbation theory with r²SCAN a polar vibration is too near zero in frequency to fix the permittivity, and that vibration is taken as real and very soft. Of two sites it is on the one that is lowest at a charge of +2, by 0.18 eV in PBEsol. Its other charges were started only there, and on another site its levels may differ.", "The band edges are HSE06's, by our DFT code, 3.9 eV apart. Aligned by the mean electrostatic potential, HSE06's valence-band top lies 0.40 eV below r²SCAN's, and its conduction-band bottom 0.34 eV above r²SCAN's, whose gap is 3.13 eV with the supercell's settings. These values leave out spin–orbit coupling, which narrows the ground state's gap by 0.32 eV. Unless it is said below, a deep level stays put while those edges move, so its depth changes by that edge's shift.", "Only the nearest neighbours are listed, so longer bonds may be left out.", "The remaining notes are on the crystal's structure and ground state.", "With spin–orbit coupling a gap in r²SCAN is usually too narrow, so it needn't be nearer the real one than the gap without."], "caution": "Some of these results are doubtful; see the notes after them.", "structure": {"cell": {"a": 10.253, "c": 11.95}, "sites": [["La", "18f", 0.0389, 0.2656, 0.2087], ["Bi", "3a", 0, 0, 0], ["Bi", "3b", 0, 0, 0.5], ["O", "18f", 0.028, 0.1879, 0.8713], ["O", "18f", 0.0287, 0.2192, 0.4045]], "relaxed_in": "r²SCAN", "starting_structure": "a calculated one from the Alexandria database"}, "values": {"stable_charges": null, "transition_levels": null, "formation_energy_with_fermi_level_at_valence_band_top_eV": null, "formation_energy_with_fermi_level_in_mid_gap_eV": null}, "ground_state": {"method": "r²SCAN", "program": "our DFT code", "energy_above_hull_meV_per_atom": 56, "magnetic_order": "none"}, "notes_on_the_results": {"notes": ["The defect's levels aren't settled, since at a charge of −4 the whole cell rearranged. Started from the same rearrangement, the perfect supercell gains nothing that matters in PBEsol, so the rearrangement is the defect's own, and reaches too far for this cell.", "The study goes on without counting those runs of the defect, so none of the numbers below is settled. That leaves no calculated state at a charge of −4, though one there may be stable. It may lie far lower, so any formation energy below may be far too high, and any charge beyond those that were calculated is a guess. As the Fermi level rises through the gap, the defect's charge goes from +2 to 0, then −2, then −3. (+2/0) lies 2.04 eV above the valence-band top and 1.83 eV below the conduction-band bottom. It takes more than one electron at once (negative U), and there the charge +1 lies 0.25 eV higher. (0/−2) lies 2.34 eV above the valence-band top and 1.53 eV below the conduction-band bottom. It takes more than one electron at once (negative U), and there the charge −1 lies 0.38 eV higher. (−2/−3) lies 2.35 eV above the valence-band top and 1.52 eV below the conduction-band bottom.", "At a charge of +2, its nearest Bi (at first 2.37 Å away) moves about 0.1 Å inwards, and its 3 nearest La (at first 2.41 to 2.47 Å away) move about 0.15 Å outwards. At a charge of 0, its nearest Bi (at first 2.37 Å away) moves about 0.2 Å inwards, and its 3 nearest La (at first 2.41 to 2.47 Å away) move about 0.15 Å outwards. At a charge of −2, its nearest Bi (at first 2.37 Å away) moves about 0.15 Å inwards, and its 3 nearest La (at first 2.41 to 2.47 Å away) move about 0.1 Å outwards. At a charge of −3, with one unpaired electron and 57% of the atoms' spin on one Bi, one Bi atom nearby moves 1.1 Å towards the site, and then has 2 O at 2.38 to 2.41 Å.", "Formation energy, not settled: 2.20 eV with the Fermi level in mid-gap (−1.67 eV at the valence-band top and −2.18 eV at the conduction-band bottom), under the conditions of growth that favour the defect most, with a chemical potential, counted from the element at 0 K, of −2.32 eV for O, in equilibrium with elemental Bi, solid La₂O₃ from the Materials Project and solid La₃Bi₅O₁₂ (structure by analogy). Under the conditions that favour it least, it costs 1.20 eV more. Where the energy is below zero, the defect would form until it had moved the Fermi level. These energies put the crystal 56 meV per atom above its competing phases of other formulas, so it is taken as level with them, which narrows the chemical potentials' range or fixes them.", "At a charge of −2 the defect can capture a hole from the valence-band top, which frees 1.96 eV. Its luminescence isn't settled, since its levels aren't, so these numbers are only for information. The atoms then move, by 8.1 amu^½ Å in mass-weighted distance, and give 1.03 eV to phonons, so the emission peaks at 0.93 eV. Of that relaxation, 0.32 eV is the correction for the cell's size, mostly for the ions' polarisation beyond it. The motion and its forces are only those within the cell. By the forces that set off that motion, the phonons' mean energy is 32 meV, and so the Huang–Rhys factor is 32. That makes the band 0.42 eV wide at half its height in the cold, and 0.57 eV at 300 K. The two states' parabolas cross 0.21 eV up, which is the classical barrier to capture without light. Any error in HSE06's gap passes into these energies. This capture is at the level (−1/−2), 1.96 eV above the valence-band top and 1.91 eV below the conduction-band bottom. That isn't among the levels above, since the state at a charge of −1 misses being stable by 0.38 eV where it comes nearest. In that state, with one unpaired electron and 53% of the atoms' spin on one Bi, its nearest Bi (at first 2.37 Å away) moves about 0.2 Å inwards, and its 3 nearest La (at first 2.41 to 2.47 Å away) move about 0.1 Å outwards.", "At a charge of −4 at least one starting structure didn't settle, or rearranged the whole cell, and is left out. Much of the conduction-band bottom lies on La, whose 4f levels r²SCAN misplaces, so the defect's levels are less sure than usual. At a charge of −3 the defect has more electrons than its kind usually holds. The extra electrons may be trapped on the host's atoms beside it, and no run shows whether they would be lower if trapped far away.", "These further numbers aren't settled. A state at a charge of −4 isn't counted, since the whole cell rearranged. If it is counted, then by r²SCAN's own states, at +2, +1, 0, −1, −2, −3 and −4, (0/−4) lies 1.63 eV below the conduction-band bottom.", "The remaining notes are on the crystal's structure and ground state.", "Without spin–orbit coupling, a wide gap in r²SCAN of an oxide of Bi is typically within about 10% of the measured edge of absorption."]}, "run_times": {"this_property": ["Our DFT code, r²SCAN single point (20 atoms, 32 k-points): 10 s on 4 vCPUs (AMD EPYC 9R45).", "Our DFT code, HSE06 single point with band energies (20 atoms, 3×3×3 k-mesh, bands at 2 k-points): 90 s on 16 vCPUs (AMD EPYC).", "Our DFT code, r²SCAN single point with band energies (20 atoms, 54 k-points, bands at 4 k-points): 14 s on 4 vCPUs (AMD EPYC).", "Our DFT code, r²SCAN DFPT Γ-point phonons, permittivity and Born charges with their ground state (20 atoms, 32 k-points, further k-points of its own for the field's response): 5.0 min on 4 vCPUs (Intel Xeon Platinum 8488C).", "Our DFT code, r²SCAN DFPT Γ-point phonons with their ground state (20 atoms, 108 k-points): 5 s on one H100 GPU.", "pydefect, finite-size charge corrections, 23 runs: 2 to 4 s each on 4 vCPUs, summing to 65 s.", "Its runs, timed or not, include those on the perfect crystal, and any on an element, but not those behind its hull of competing phases."]}}